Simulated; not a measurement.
{"property": "XPS core-level shifts at a defect", "host": "bixbyite In₂O₃", "formula": "In2O3", "space_group": "Ia-3", "defect": "C on a site of O next to Ga on a site of In", "symbol": "C_O–Ga_In(+2)", "charge": 2, "series": ["Core-level shifts of Ga in bixbyite In₂O₃", "Core-level shifts of the host's atoms around a guest on a site of O next to Ga on a site of In in bixbyite In₂O₃"], "method": "Every value is calculated by DFT, and not measured, in the plane-wave PAW program VASP 6.6.1. The cell has 160 sites, on a lattice from r²SCAN in our DFT code, with one mean-value k-point, a cutoff of 410 eV, a finer grid for the density than usual and the PAW files C, Ga_d_GW, In_d and O. The start is the lowest state of this charge in an earlier search of many sites, shapes and spins, in r²SCAN and HSE06. Its relaxation is in the meta-GGA r²SCAN, as a closed shell. That state's bonds, charges and core levels are used to choose at most three atoms, within 5.5 Å of the defect. On that structure, r²SCAN, the screened hybrid HSE06 and the GGA PBEsol give each one's binding energy as the difference of two total energies (ΔSCF), without and with a whole core hole. Its electron leaves the cell, the valence electrons relax, and the atoms and the other core electrons are held. The hole has no spin, and there is no spin–orbit coupling. Such an energy holds a constant of the PAW file, so only its shift is given, from a reference in the same supercell. Our own code aligns each cell with the perfect one by its far atoms' core levels, and takes out the potential of a charged defect's images, as Kumagai and Oba's point charges (Phys. Rev. B 89, 195205) in the crystal's calculated static permittivity. Bader charges are from critic2, with the smooth valence density summed in the whole density's basins, so they can differ from all-electron ones. The warm-ups start from neutral atoms' density, which in a charged cell draws a harmless warning from VASP's mixer (BRMIX).", "definitions": "A positive shift is to a higher binding energy. It's that between two peaks of one sample, with one Fermi level, in the limit of few defects. A defect that moves the Fermi level also moves all the peaks together, which isn't counted. A charged defect's own potential is counted, with no screening by free carriers or by a nearby defect of the other sign. The initial-state part is from the Kohn–Sham core level in the ground state, and the screening part is the rest, which is negative where the electrons screen the hole better than at the reference. The final state is the one that an SCF with a closed shell reached, and there are no satellites, widths or intensities. Few atoms lie beside a dilute defect, so a shift doesn't show that its peak could be seen. A small v is a vacancy.", "lab_check": "This method missed its lab check, whose mark was a mean miss of 25%. On 36 shifts of a host's atom with one or two known bonds changed, r²SCAN's mean miss was 0.63 eV, or 56% of the measured shifts' mean size (59% in HSE06 and 52% in PBEsol). Of the 34 that were measured at 0.3 eV or more, it gave 33 the right sign and 1 almost no shift, but it gave the smaller shift of Si–H in silicon the wrong sign. All are lines of O, C, Si, Ge or As, so no metal's line was checked, and none was measured at a lone defect in a bulk crystal. They are of the same bond at a surface, at an interface or in a film, where its strain, screening and charge differ. Our shift was too large in 13 of the 14 where our defect was charged (mostly O–H), and too small in 15 of the 22 where it was neutral. On 6 shifts between two forms of a guest, mostly in heavily doped or implanted samples, r²SCAN's mean miss was 2.55 eV (89%), with every sign right. Most of that miss is from two shifts in SiO₂ between forms of opposite charge, which it made about 2.5 times too large.", "known_error": "In our tests in r²SCAN, a cell about twice as large moved 35 shifts at 16 charged defects by a mean 0.02 eV (1.5% of their mean size) and at most 0.08, and 12 shifts at 6 neutral ones by a mean 0.04 eV (6%) and at most 0.15, at a deep defect in silicon. A cutoff of 600 eV with harder PAW files for the light elements moved 20 shifts by a mean 0.01 eV (0.7%). Like atoms' core levels in the perfect cells differ by up to 0.04 eV, and mostly by under 0.01, so a shift of under 0.1 eV means little. Searching 61 defects again, with three times the random moves, found a lower state at 7 of their 183 stable charges (4%).", "lines": [{"line": "C 1s", "atom": "C1", "which": "the defect's own C", "neighbours_in_r²SCAN": "2 O at 1.28 Å and 1 Ga at 1.90 Å", "Bader_charge_in_r²SCAN_e": 1.27, "against": "the line of C_O(+2) in the same crystal", "no_value": {"r²SCAN": "Its reference gave no value. With the core hole, the electrons didn't pass our tests of convergence."}}, {"line": "Ga 2p", "atom": "Ga2", "which": "the defect's own Ga", "neighbours_in_r²SCAN": "3 O at 1.87 to 1.89 Å and 1 C at 1.90 Å", "Bader_charge_in_r²SCAN_e": 1.64, "against": "the line of Ga_In(0) in the same crystal", "note": "With the hole the far atoms feel only part of the charge that they do of a hole in the perfect crystal (63% in r²SCAN, 68% in HSE06 and 60% in PBEsol). So some charge may have fallen towards that hole, or another final state may lie close by, and this shift is less sure.", "shift_eV": {"r²SCAN": 0.65, "HSE06": 0.6, "PBEsol": 0.81}, "agreement_between_methods": "The three methods agree on the sign. They span 0.21 eV, or 31% of their mean size.", "parts_in_r²SCAN_eV": {"initial_state": 1.29, "screening": -0.64}, "alignment_and_images_included_in_r²SCAN_eV": 0.63, "reference_sites_in_r²SCAN": [{"neighbours": "6 O at 2.05 Å", "Bader_charge_e": 1.96}]}, {"line": "O 1s", "atom": "O4", "which": "the O whose bonds the defect changes most, or one of several such, which is on or near a site of its own, 1.3 Å from the nearest part of the defect", "neighbours_in_r²SCAN": "1 C at 1.28 Å and 2 In at 2.26 to 2.40 Å", "Bader_charge_in_r²SCAN_e": -1.3, "against": "the line of O in the perfect crystal", "note": "With the hole the far atoms feel only part of the charge that they do of a hole in the perfect crystal (54% in r²SCAN, 59% in HSE06 and 60% in PBEsol). So some charge may have fallen towards that hole, or another final state may lie close by, and this shift is less sure.", "shift_eV": {"r²SCAN": 3.08, "HSE06": 3.11, "PBEsol": 3.03}, "agreement_between_methods": "The three methods agree on the sign. They span 0.08 eV, or 3% of their mean size.", "parts_in_r²SCAN_eV": {"initial_state": 2.73, "screening": 0.35}, "alignment_and_images_included_in_r²SCAN_eV": 0.55, "reference_sites_in_r²SCAN": [{"neighbours": "4 In at 2.13 to 2.23 Å", "Bader_charge_e": -1.29}]}], "structure_in_r²SCAN": {"shape": "One C lies between the sites, with 2 O at 1.28 Å and 1 Ga at 1.90 Å. One Ga lies 0.75 Å from a 6-fold site of In, with 3 O at 1.87 to 1.89 Å and 1 C at 1.90 Å. A 4-fold site of O is empty, 2.82 Å from the C and 2.34 Å from the Ga. Those two atoms are 1.90 Å apart. The site of In that holds Ga is of kind 2 of 2, which has 6 O at 2.13 to 2.23 Å in the perfect crystal.", "largest_force_eV_per_Å": 0.02, "triplet_above_the_closed_shell_at_this_structure_and_k_point_eV": 0.58, "nearest_and_most_shifted_atoms": {"columns": "atom, x, y and z (Å from the defect's middle), Bader charge (e), and initial-state shift (eV; C 1s, Ga 2p, In 3d and O 1s) from its own site in the perfect crystal, or for one of the defect's own atoms from its reference", "rows": ["C1 -0.379 0.436 1.276 +1.27 +0.00", "Ga2 -0.574 0.666 -0.600 +1.64 +1.29", "O3 0.398 1.242 1.895 -1.30 +2.70", "O4 -1.101 -0.440 1.870 -1.30 +2.73", "O5 -1.761 -0.678 -1.142 -1.28 +1.49", "O6 0.962 1.601 -1.139 -1.28 +1.56", "O7 -1.760 2.115 -0.827 -1.29 +1.03", "In8 2.454 -2.095 0.429 +1.64 +0.94", "In9 -0.306 -2.126 -2.096 +1.58 +0.96", "In10 2.179 0.127 -2.176 +1.75 +0.90", "O11 3.596 -0.642 -0.752 -1.27 +0.95", "O12 0.585 -0.635 -3.417 -1.28 +0.79", "In13 -3.013 0.851 -2.191 +1.92 +0.73", "O14 0.907 -2.971 1.569 -1.28 +0.76", "In15 -0.412 3.112 -2.214 +1.93 +0.76", "O16 -1.358 1.584 -3.464 -1.29 +0.59", "In17 -2.596 -2.085 0.411 +1.91 +1.05", "In18 1.828 3.019 0.389 +1.90 +1.09"]}, "references": {"C_O(+2)": "One C lies between the sites, with 2 O at 1.28 to 1.31 Å and 2 In at 2.21 to 2.59 Å. A 4-fold site of O is empty, 2.30 Å from the C. Of the host's other atoms, these have drawn apart: In–O from 2.23 to 3.12 Å and O–In from 2.18 to 2.91 Å.", "Ga_In(0)": "One Ga lies on a 6-fold site of In, with 6 O at 2.05 Å. The site of In that holds Ga is of kind 1 of 2, which has 6 O at 2.18 Å in the perfect crystal."}, "primitive_cell_Å": ["5.0785 5.0785 5.0785", "5.0785 -5.0785 -5.0785", "-5.0785 5.0785 -5.0785"], "supercell_matrix": [[-1, 1, 0], [-1, -1, -2], [-1, -2, -1]], "nearest_image_Å": 14.4}, "run_times": ["r²SCAN relaxation in VASP, with core levels and a triplet's single point, 3 runs (160 atoms): 1,233 to 3,617 s each on 16 vCPUs (AMD EPYC).", "r²SCAN relaxation of the perfect cell in VASP, with core levels (160 atoms): 517 s on 16 vCPUs (AMD EPYC).", "r²SCAN single point in VASP, and its Bader charges in critic2, 4 runs (160 atoms): 512 to 1,088 s each on 16 vCPUs (AMD EPYC, Intel Xeon).", "r²SCAN single points without a core hole and with each, in VASP, from a semilocal warm-up, 4 runs (160 atoms): 1,145 to 4,138 s each on 16 vCPUs (AMD EPYC, Intel Xeon).", "r²SCAN single points without a core hole and with each, in VASP, from a semilocal warm-up (160 atoms): 4,746 s on 32 vCPUs (AMD EPYC).", "HSE06 single point without a core hole, in VASP, from a semilocal warm-up, 3 runs (160 atoms): 1,751 to 2,300 s each on 16 vCPUs (AMD EPYC).", "HSE06 single point with a core hole, in VASP, from a semilocal warm-up, 4 runs (160 atoms): 1,771 to 6,880 s each on 16 vCPUs (AMD EPYC, Intel Xeon).", "PBEsol single points without a core hole and with each, in VASP, from a semilocal warm-up, 3 runs (160 atoms): 456 to 785 s each on 16 vCPUs (AMD EPYC, Intel Xeon).", "PBEsol single point without a core hole, in VASP, from a semilocal warm-up (160 atoms): 293 s on 16 vCPUs (Intel Xeon)."]}